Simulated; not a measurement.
{"formula": "CaCuGa5", "space_group": "P4/mmm", "property": "electric field gradients and quadrupole couplings", "method": {"name": "r²SCAN", "program": "dft", "known_error": "In our tests on 74 crystals, 83 quadrupole couplings of various elements lay typically 10% from the measured ones, and within 25% four times in five, though small ones can be far off."}, "notes": ["The gradients are for atoms at rest. Vzz is the tensor's principal value of largest size. A coupling is the size of eQVzz/h, for the isotope's tabulated quadrupole moment Q (Stone, IAEA, INDC(NDS)-0833, 2021). A site's number counts its element's sites in the structure's order."], "caution": "Some of these results are doubtful; see the notes after them.", "values": {"sites": {"Ca": {"Vzz_1e21_V_per_m2": 0.25, "asymmetry": 0.0, "isotope": "43Ca", "quadrupole_coupling_size_MHz": 0.244, "highest_NQR_line_MHz": 0.052}, "Cu": {"Vzz_1e21_V_per_m2": -0.32, "asymmetry": 0.0, "Vzz_axis": "along c", "isotope": "63Cu", "quadrupole_coupling_size_MHz": 1.68, "highest_NQR_line_MHz": 0.84}, "Ga1": {"Vzz_1e21_V_per_m2": 4.01, "asymmetry": 0.0, "isotope": "69Ga", "quadrupole_coupling_size_MHz": 16.6, "highest_NQR_line_MHz": 8.29}, "Ga2": {"Vzz_1e21_V_per_m2": 8.23, "asymmetry": 0.06, "isotope": "69Ga", "quadrupole_coupling_size_MHz": 34.0, "highest_NQR_line_MHz": 17.0}}}, "structure": {"cell": {"a": 4.323, "c": 6.744}, "sites": [["Ca", "1a", 0, 0, 0], ["Cu", "1b", 0, 0, 0.5], ["Ga", "1c", 0.5, 0.5, 0], ["Ga", "4i", 0, 0.5, 0.3022]], "relaxed_in": "r²SCAN", "starting_structure": "a calculated one from the Alexandria database"}, "ground_state": {"method": "r²SCAN", "program": "dft", "energy_above_hull_meV_per_atom": 121, "magnetic_order": "none"}, "notes_on_the_results": {"notes": ["At Cu, a coarser mesh of k-points changes the gradient by 8%.", "By Löwdin's projections, Cu's d orbitals hold 9.65 electrons, and dxy + dx²−y² − (dxz + dyz)/2 − dz² is −0.02, with z along the axis of Vzz. These counts move charge from anions to cations, so they compare only between sites with like neighbours, and to about 0.03 electron. A positive imbalance makes Vzz more positive, but uneven p orbitals, which aren't counted, often outweigh it.", "At Ca, Ga1 and Ga2, a coarser mesh of k-points may change the gradient by up to a quarter, or by 0.04 × 10²¹ V/m² where it is small."]}, "run_times": {"this_property": ["r²SCAN single point with electric field gradients (7 atoms, 3,072 k-points): 18 s on 16 vCPUs (Intel Xeon).", "r²SCAN single point with electric field gradients (7 atoms, 1,452 k-points): 45 s on 4 vCPUs (Intel Xeon).", "r²SCAN single point (7 atoms, 640 k-points): 15 s on 4 vCPUs (Intel Xeon).", "Together these used 8.8 vCPU-minutes."]}}